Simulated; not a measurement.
{"fragment": "H", "formula": "H", "covered_by": "Mo*, 24 in the cell, or 19.4 a nm²", "face": "tetragonal MoSi₂(112)", "about": "Part of a network of reactions for the thermal atomic layer deposition of MoSi2 on itself. The slab was cut from the crystal at rev-vdW-DF2's lattice (a = 3.215, c = 7.867 Å), and is 8.3 Å thick, with its lowest 57% of atoms held and Si outermost. In rev-vdW-DF2 it had the lowest surface energy of 19 endings of 9 low-index faces that aren't polar, each in its smallest cell, at chemical potentials midway between those of the film's equilibria with its two neighbouring solids. In rev-vdW-DF2's tests of this slab with Cl, CO and an adatom, a finer k-mesh than the energies' moved an energy of adsorption by up to 0.02 eV (1.8%), a wider cell (where the site was the same) by 0.03 eV (2.3%), and more held layers by 0.09 eV (7.4%), where the percentages are of those energies' mean size. Its outer atoms shift off their symmetric places, in patterns that lie within 0.02 eV a cell of one another. The film is taken to be this form of the crystal, though it may grow in another, or be amorphous.", "method": "Plane-wave PAW DFT in our DFT code. rev-vdW-DF2 made the structures and vibrations, from starts that learned potentials proposed, and r²SCAN+rVV10, optB88-vdW and RPBE are single points on those structures. optB88-vdW is close kin to rev-vdW-DF2, so their agreement shows little. RPBE has no dispersion, so it binds large fragments too weakly, to the slab and to each other. A star marks what is adsorbed. Energies are electronic, with no zero-point energy unless they say so. PET-MAD ran with D3 dispersion. The slab is Mo24Si60, with its lowest 48 atoms held, in a cell of 1.24 nm² by 25 Å, with a dipole correction. Its k-mesh is 2×2 shifted for structures and 3×3 for energies, which are extrapolated from a Gaussian smearing of 0.2 eV. Each energy had a search for lower electronic states. rev-vdW-DF2's also tested for a magnet, and the other methods have spin only where it found one. In a bond or a structure the slab's atoms are marked (s) and the layer's (l), and z is from the slab's highest atom under the layer alone. Atoms count as bonded within 1.22 times the sum of their covalent radii plus 0.1 Å, and hollows of different stacking aren't told apart. Wavenumbers are with the slab held still, so by the reduced mass the stretch of a bond to one of its atoms is too low, by up to about half where that atom is much the lighter. The layer is held still too, so the stretch of a heavy atom's bond to one of its light atoms can be several times too low. The layer serves as the surface. Its atoms stay near their places in the lowest arrangement found in which all touch the slab, and none of the slab's moves by over about 1.8 Å. Each energy is taken against that layer alone. Whatever the equation names is added to the whole layer. Whether such a layer would form, or last at a process's temperature, isn't tested here.", "the_layer_alone_in_rev-vdW-DF2": {"copies_by_their_bonds": {"Mo to 1 Si": 9, "Mo to 2 Mo and 5 Si": 6, "Mo to 1 Mo and 2 Si": 3, "Mo to 1 Mo and 3 Si": 3, "Mo to 2 Si": 3}, "contacts_of_bonding_length_between_copies": {"Mo–Mo": 73}}, "known_errors": ["Against 9 binding energies of H, O and small molecules on Ru, Rh and Ir, derived from measurements, the mean absolute error was 0.33 eV (29% of the mean size) in rev-vdW-DF2, 0.49 (43%) in r²SCAN+rVV10, 0.33 (29%) in optB88-vdW and 0.29 (25%) in RPBE. In rev-vdW-DF2, all of them were too strong. RPBE's error is mostly that of NH₃ and two alkanes, which it binds too weakly or not at all. In rev-vdW-DF2, 7 differences between them of over 0.2 eV (0.61 on average) were 25% off, and 100% had the right sign. So rev-vdW-DF2 missed our pass mark (0.2 eV and 25%, with differences under 50% off and 85% right in sign). Trends between faces are barely tested. No measured case had a halogen, a precursor or a large ligand, or was on Mo or a compound.", "That check is of clean faces. Among spectators only two values were checked, water's binding among O on Ru and CO's barrier to burning among O on Rh (with 0.44 of a layer, against the measured 0.5), and the mean absolute error was 0.18 eV (20% of the mean size) in rev-vdW-DF2, 0.33 (37%) in r²SCAN+rVV10, 0.18 (21%) in optB88-vdW and 0.27 (30%) in RPBE. These are too few for a pass.", "A lower arrangement may exist. A fragment that is no step's reactant has seldom had such a start.", "Of 161 random states and tops on covered faces, a search twice as long from another seed found one lower by over 0.1 eV for 29 (18%), by 1.12 eV at most, and only a higher one for 25. It found one for 1 of the 2 that had none.", "In 14 random cases with no spin in the narrower cells, VASP's r²SCAN+rVV10 gave the saddles' heights over their two ends within 0.008 eV of this program's on average (1.0% of their mean size), and 0.04 eV at worst."], "search": "The learned potential PET-MAD relaxed 32 starts. Another learned potential relaxed the lowest again, with more starts. DFT relaxed 5 of the proposed structures.", "reaction": "0.5 H2(g) → H*", "its_energy_eV": {"covered": {"rev-vdW-DF2": -0.73, "r²SCAN+rVV10": -0.81, "optB88-vdW": -0.71, "RPBE": -0.58, "range": "0.23 eV, 33% of their mean size (0.10 eV without RPBE)", "signs": "agree"}, "clean": {"rev-vdW-DF2": -0.52, "r²SCAN+rVV10": -0.62, "optB88-vdW": -0.54, "RPBE": -0.47}}, "rise_from_the_clean_face_eV": {"rev-vdW-DF2": -0.21, "r²SCAN+rVV10": -0.19, "optB88-vdW": -0.17, "RPBE": -0.11, "range": "0.10 eV, 59% of their mean size (0.04 eV without RPBE)", "signs": "agree"}, "in_rev-vdW-DF2": {"bonded": "H to 3 Mo", "bonded_on_the_clean_face": "H to 1 Si", "bonds_to_the_slab_Å": {"H1–Mo(l)": [1.98, 1.99, 2.03]}, "bader_charge_e": -0.48, "work_function_eV": {"the_layer_alone": 4.26, "with_it": 4.26}, "wavenumbers_cm-1": "761 954 1066", "structure_Å": "H1 0.00 0.00 2.89; Mo(l) -0.20 1.96 2.40; Mo(l) -1.37 0.03 1.44; Mo(l) 1.63 -0.64 1.96"}, "doubts": ["Some of these results are doubtful; see the notes after them."], "notes_on_the_results": {"doubts": ["In rev-vdW-DF2 1 of 5 starts of H* didn't stay as they were. The lowest of those moved an atom of the surface by 1.9 Å, 0.84 eV below the given state, which may be short-lived."]}, "run_times": ["a search for a fragment's layers with the learned potential PET-MAD (112 atoms): 2,851 s on 16 vCPUs (AMD EPYC).", "anneals by molecular dynamics, and relaxations with a learned potential, and not DFT (108 atoms): 99 s on one shared H100.", "relaxations with a learned potential, and not DFT, 2 runs (108 to 109 atoms): 1 to 6 s each on one shared H100.", "rev-vdW-DF2 relaxation of a slab in our DFT code, 9 runs (108 to 109 atoms): 120 to 566 s each on 16 vCPUs (AMD EPYC, Intel Xeon).", "rev-vdW-DF2 single point on a slab in our DFT code, with a search for lower electronic states, 4 runs (108 to 109 atoms): 28 to 513 s each on 16 vCPUs (AMD EPYC).", "a search for a fragment's poses with the learned potential PET-MAD (109 atoms): 245 s on 16 vCPUs (Intel Xeon).", "r²SCAN+rVV10 single point on a slab in our DFT code, with a search for lower electronic states, 2 runs (108 to 109 atoms): 194 to 271 s each on 16 vCPUs (AMD EPYC).", "optB88-vdW single point on a slab in our DFT code, with a search for lower electronic states, 2 runs (108 to 109 atoms): 67 to 78 s each on 16 vCPUs (AMD EPYC, Intel Xeon).", "RPBE single point on a slab in our DFT code, with a search for lower electronic states, 2 runs (108 to 109 atoms): 50 to 68 s each on 16 vCPUs (AMD EPYC).", "rev-vdW-DF2 force constants of an adsorbate by finite differences in our DFT code (109 atoms): 173 s on 16 vCPUs (Intel Xeon)."]}